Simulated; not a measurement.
{"formula": "Hg2Co2SF6", "space_group": "Fd-3m", "property": "electric field gradients and quadrupole couplings", "method": {"name": "r²SCAN+U (U = 2.3 eV on Co)", "program": "dft", "known_error": "These runs use the DFT code's usual PAW data, as the ground state did."}, "notes": ["The gradients are for atoms at rest. Vzz is the tensor's principal value of largest size. A coupling is the size of eQVzz/h, for the isotope's tabulated quadrupole moment Q (Stone, IAEA, INDC(NDS)-0833, 2021).", "Spin–orbit coupling is left out, which can move the gradients at and beside Hg. In our tests it moved some heavy elements' by next to nothing, and Bi's in Bi₂Se₃ by over half.", "We haven't compared a gradient at Hg with measurement, so the known error doesn't cover it.", "The gradients are those of the magnetic state, whose order, uneven filling of the orbitals or slight distortion can give a site a gradient or an asymmetry that the structure's symmetry forbids. Where it makes a site's atoms differ, the largest is given. An NQR line leaves out the hyperfine field of that order, which would split it.", "The remaining notes are on the crystal's structure and ground state.", "In our tests on five chlorides and bromides, the gap in r²SCAN with a U was up to 1.5 eV too narrow. We have tested no fluoride, whose gap may be several eV too narrow.", "r²SCAN+U can choose the wrong magnetic order, or give one to a crystal that really has none."], "caution": "The crystal's structure or ground state is in some doubt; see the notes after the results.", "values": {"sites": {"Hg": {"Vzz_1e21_V_per_m2": -52.6, "asymmetry": 0.0, "Vzz_axis": "along ⟨111⟩ (towards a neighbouring S)", "isotope": "201Hg", "quadrupole_coupling_size_MHz": 492, "highest_NQR_line_MHz": 246}, "Co": {"Vzz_1e21_V_per_m2": 9.24, "asymmetry": 0.03, "isotope": "59Co", "quadrupole_coupling_size_MHz": 93.9, "highest_NQR_line_MHz": 20.1}, "S": {"Vzz_1e21_V_per_m2": 0.0}, "F": {"Vzz_1e21_V_per_m2": 5.44, "asymmetry": 0.5}}}, "structure": {"origin_choice": 2, "cell": {"a": 10.819}, "sites": [["Hg", "16c", 0, 0, 0], ["Co", "16d", 0.5, 0.5, 0.5], ["S", "8a", 0.125, 0.125, 0.125], ["F", "48f", 0.4279, 0.125, 0.125]], "relaxed_in": "r²SCAN+U (U = 2.3 eV on Co)", "starting_structure": "a guess, made by putting other elements into another crystal's structure, and relaxing or resizing it with learned potentials"}, "ground_state": {"method": "r²SCAN+U", "program": "dft", "energy_above_hull_meV_per_atom": 0, "magnetic_order": "antiferromagnetic"}, "notes_on_the_results": {"notes": ["Among the atoms of Hg, Vzz lies along 4 different directions.", "The remaining notes are on the crystal's structure and ground state.", "The electrons with a U may settle in several states, and this is the lowest that a search found in this cell."]}, "run_times": {"this_property": ["r²SCAN+U single point with electric field gradients (22 atoms, 5×5×5 k-mesh, spin-polarised): 5.9 min on 4 vCPUs (Intel Xeon)."]}}